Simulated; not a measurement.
{"material": "amorphous Si₀.₆Zr₀.₄O₂ on GaAs", "family": "amorphous insulators on silicon, germanium and other cubic channels", "design": {"channel": "GaAs", "host": "Si", "guest": "Zr", "share": 0.4, "nitrogen": 0}, "what": "one periodic stack of amorphous Si₀.₆Zr₀.₄O₂ and GaAs(001), with two interfaces", "formula": "Ga48Zr18As40O102Si27", "method": "A stack is periodic, with two abrupt interfaces on GaAs(001), and has no native oxide, interlayer, hydrogen or fixed charge. Both of the channel's faces end in Ga. The insulator has just enough extra anions to take the electrons of the faces' cut bonds. The insulator was melted and quenched between the faces by the learned potential PET-MAD, with every mass set to 25 u, under restraints that keep the channel whole, its back bonds free of anions, the anions apart and the film unpolarised. Then r²SCAN relaxed it for up to about eight steps at one k-point, with the channel's inner planes held, and lined up the two sides by the potentials at their atoms. The insulator's edges are medians over 6 cells of the glass alone, which PET-MAD quenched and r²SCAN relaxed. They are from PBE0 with 1/ε∞ of exact exchange, in one snapshot of PET-MAD's zero-point and 300 K vibrations. The channel's edges are HSE06's at r²SCAN's lattice, with the valence edge raised as spin–orbit coupling raises r²SCAN's. The code is our DFT code, but for the channel's lattice and spin–orbit shift and the glass's ε∞, which are VASP's.", "check_against_measurements": {"summary": "This method failed its check, against internal photoemission from one group on 12 channels and photoemission from seven groups on silicon. Between channels, a change in the insulator's conduction edge over the channel's valence edge was 0.68 eV off (root mean square), where 0.5 was allowed and predicting no change gives 0.70. A change of insulator was 0.69 eV off for electrons, against 0.64, and 0.87 for holes, against 0.92. Without silica, both were about twice as far off as predicting no change. Against internal photoemission, the conduction edges of insulators other than silica lay 0.5 eV too low on silicon, on average, and 0.5 eV too high on germanium. Barriers for holes were 0.7 eV too high on average, and Al₂O₃'s and HfO₂'s on silicon 0.9 to 2.3 eV too high. Nine of the alloy channels weren't compared, SiGe among them. The channel's gap, which the barrier for electrons subtracts, is unchecked, as are the density, the permittivity and the bonds.", "properties": {}}, "caveats": ["The potential feels no long-range field, and it sets where the ions near the interface end up, and so the interface's dipole. Melting eight pairs again in r²SCAN moved their mean barriers by up to 0.7 eV, and the standard errors leave that out.", "A stack has a gap if r²SCAN gives it over 0.3 eV at its one k-point. The others are averaged in, and the mean is unsound if they are the majority.", "By our own rule, a cell is partly crystallised if its cations' strongest Bragg peak is over half a perfect crystal's. Glassy ones have 0.15 to 0.4 of it, and some lie between.", "The hybrid's gaps of these glasses can miss those of real films by about 2 eV either way. Silica's is 9.9 eV against a measured 8.9 (Afanas'ev and Stesmans, 2000)."], "this_stack": {"electron_barrier_ev": 3.287, "hole_barrier_ev": 3.226, "r2scan_gap_at_one_k_point_ev": 1.709}, "mean_of_all_stacks": {"electron_barrier_ev": 2.834, "hole_barrier_ev": 3.685, "percent_with_a_gap": 100.0}, "partly_crystallised": false, "strongest_bragg_peak_of_the_cations": 0.176, "mean_atom_of_the_channel_faces": {"bonds_to_insulator_anions": 1.938, "bonds_to_insulator_cations": 0.0, "bonds_along_the_face": 0.0, "share_with_under_four_bonds": 0.062}, "largest_force_left_ev_angstrom": 0.072, "quench_ps": 13.8, "structure_from_learned_potential": {"lattice_angstrom": [[11.336, 0.0, 0.0], [0.0, 11.336, 0.0], [0.0, 0.0, 33.271]], "sites_fractional": [["Ga", 0.0145, 0.0159, 0.42], ["Ga", 0.1895, 0.232, 0.4325], ["Ga", 0.0073, 0.498, 0.4233], ["Ga", 0.2313, 0.7235, 0.4185], ["Ga", 0.4881, 0.0214, 0.4393], ["Ga", 0.807, 0.2881, 0.4346], ["Ga", 0.5201, 0.5286, 0.4228], ["Ga", 0.7209, 0.7423, 0.4247], ["As", 0.1218, 0.371, 0.3801], ["As", 0.3591, 0.132, 0.3925], ["As", 0.1264, 0.8735, 0.3799], ["As", 0.3833, 0.6308, 0.3778], ["As", 0.6388, 0.3764, 0.3902], ["As", 0.8769, 0.1399, 0.3843], ["As", 0.6096, 0.8891, 0.3883], ["As", 0.8746, 0.6323, 0.3859], ["Ga", 0.9978, 0.2502, 0.3383], ["Ga", 0.2557, 0.0022, 0.3422], ["Ga", 0.9972, 0.752, 0.3402], ["Ga", 0.254, 0.4996, 0.3397], ["Ga", 0.5007, 0.2516, 0.3464], ["Ga", 0.7475, 0.0043, 0.3441], ["Ga", 0.5051, 0.7613, 0.3396], ["Ga", 0.7518, 0.4996, 0.3428], ["As", 0.125, 0.125, 0.2981], ["As", 0.375, 0.375, 0.2981], ["As", 0.125, 0.625, 0.2981], ["As", 0.375, 0.875, 0.2981], ["As", 0.625, 0.125, 0.2981], ["As", 0.875, 0.375, 0.2981], ["As", 0.625, 0.625, 0.2981], ["As", 0.875, 0.875, 0.2981], ["Ga", 0.0, 0.0, 0.2556], ["Ga", 0.25, 0.25, 0.2556], ["Ga", 0.0, 0.5, 0.2556], ["Ga", 0.25, 0.75, 0.2556], ["Ga", 0.5, 0.0, 0.2556], ["Ga", 0.75, 0.25, 0.2556], ["Ga", 0.5, 0.5, 0.2556], ["Ga", 0.75, 0.75, 0.2556], ["As", 0.125, 0.375, 0.213], ["As", 0.375, 0.125, 0.213], ["As", 0.125, 0.875, 0.213], ["As", 0.375, 0.625, 0.213], ["As", 0.625, 0.375, 0.213], ["As", 0.875, 0.125, 0.213], ["As", 0.625, 0.875, 0.213], ["As", 0.875, 0.625, 0.213], ["Ga", 0.0, 0.25, 0.1704], ["Ga", 0.25, 0.0, 0.1704], ["Ga", 0.0, 0.75, 0.1704], ["Ga", 0.25, 0.5, 0.1704], ["Ga", 0.5, 0.25, 0.1704], ["Ga", 0.75, 0.0, 0.1704], ["Ga", 0.5, 0.75, 0.1704], ["Ga", 0.75, 0.5, 0.1704], ["As", 0.125, 0.125, 0.1278], ["As", 0.375, 0.375, 0.1278], ["As", 0.125, 0.625, 0.1278], ["As", 0.375, 0.875, 0.1278], ["As", 0.625, 0.125, 0.1278], ["As", 0.875, 0.375, 0.1278], ["As", 0.625, 0.625, 0.1278], ["As", 0.875, 0.875, 0.1278], ["Ga", 0.0003, 0.001, 0.0839], ["Ga", 0.2543, 0.2428, 0.0848], ["Ga", 0.9945, 0.5039, 0.0858], ["Ga", 0.2479, 0.753, 0.0874], ["Ga", 0.4997, 0.0061, 0.0844], ["Ga", 0.7415, 0.2567, 0.0845], ["Ga", 0.499, 0.4984, 0.0873], ["Ga", 0.7561, 0.7494, 0.0846], ["As", 0.1274, 0.3763, 0.0466], ["As", 0.3782, 0.1281, 0.0355], ["As", 0.1346, 0.8738, 0.0411], ["As", 0.3753, 0.6276, 0.0488], ["As", 0.6131, 0.383, 0.0408], ["As", 0.8654, 0.1275, 0.043], ["As", 0.6306, 0.8811, 0.046], ["As", 0.875, 0.6228, 0.0393], ["Ga", 0.9851, 0.2676, 0.0091], ["Ga", 0.3018, 0.9511, 0.0001], ["Ga", 0.0309, 0.724, 0.0014], ["Ga", 0.2422, 0.5157, 0.0079], ["Ga", 0.4701, 0.2907, 0.9932], ["Ga", 0.7508, 0.9918, 0.9991], ["Ga", 0.5169, 0.7383, 0.0093], ["Ga", 0.7126, 0.5304, 0.9977], ["O", 0.0945, 0.1161, 0.4567], ["Zr", 0.0239, 0.0923, 0.5312], ["Si", 0.9899, 0.6044, 0.8294], ["O", 0.0516, 0.5109, 0.7298], ["Si", 0.3424, 0.8465, 0.4983], ["O", 0.749, 0.5016, 0.5143], ["O", 0.292, 0.7832, 0.8111], ["O", 0.045, 0.208, 0.7063], ["Zr", 0.3872, 0.6422, 0.7925], ["O", 0.4292, 0.731, 0.5076], ["O", 0.9506, 0.5326, 0.9317], ["O", 0.6334, 0.8837, 0.731], ["O", 0.1787, 0.9681, 0.8722], ["O", 0.0201, 0.2941, 0.795], ["Si", 0.3607, 0.4897, 0.9319], ["O", 0.2587, 0.5695, 0.7585], ["O", 0.6434, 0.3176, 0.8794], ["O", 0.6866, 0.4312, 0.7482], ["Zr", 0.1259, 0.3584, 0.7136], ["O", 0.9978, 0.5407, 0.521], ["O", 0.7601, 0.7926, 0.4785], ["O", 0.5443, 0.5705, 0.8115], ["Zr", 0.415, 0.1021, 0.5544], ["O", 0.2076, 0.326, 0.8424], ["O", 0.6243, 0.5953, 0.6839], ["O", 0.45, 0.7046, 0.7404], ["O", 0.0091, 0.7739, 0.9458], ["O", 0.0663, 0.657, 0.7916], ["Si", 0.9251, 0.9734, 0.783], ["O", 0.199, 0.8385, 0.6173], ["Si", 0.1703, 0.4543, 0.6321], ["O", 0.2144, 0.7411, 0.8939], ["O", 0.5825, 0.3588, 0.5778], ["O", 0.0339, 0.899, 0.7998], ["O", 0.6025, 0.1291, 0.4523], ["O", 0.6403, 0.9749, 0.8755], ["O", 0.9665, 0.3147, 0.9595], ["Si", 0.153, 0.8475, 0.5712], ["Zr", 0.6772, 0.6505, 0.5129], ["Zr", 0.4824, 0.7939, 0.6021], ["O", 0.9074, 0.9787, 0.5061], ["O", 0.7773, 0.2375, 0.4888], ["Si", 0.8951, 0.4747, 0.6273], ["O", 0.3926, 0.4837, 0.4524], ["Zr", 0.6663, 0.4319, 0.6894], ["O", 0.3798, 0.6586, 0.5799], ["O", 0.2138, 0.5884, 0.6391], ["Zr", 0.7695, 0.7489, 0.6047], ["O", 0.1641, 0.5749, 0.4439], ["O", 0.4194, 0.9665, 0.4889], ["O", 0.4503, 0.948, 0.5801], ["O", 0.8673, 0.3576, 0.8912], ["O", 0.9453, 0.0106, 0.7363], ["Si", 0.39, 0.6153, 0.5346], ["O", 0.3119, 0.5408, 0.8385], ["Zr", 0.2353, 0.7372, 0.6638], ["Zr", 0.5587, 0.7514, 0.699], ["O", 0.211, 0.3574, 0.4736], ["O", 0.842, 0.7019, 0.5472], ["O", 0.2228, 0.148, 0.912], ["O", 0.9164, 0.0938, 0.8097], ["O", 0.2307, 0.1445, 0.5425], ["O", 0.7937, 0.1399, 0.8872], ["Si", 0.5161, 0.3065, 0.9002], ["Si", 0.1608, 0.2655, 0.7994], ["O", 0.1438, 0.616, 0.978], ["O", 0.23, 0.4763, 0.9082], ["Zr", 0.8931, 0.3973, 0.5242], ["Si", 0.5171, 0.3825, 0.5353], ["O", 0.9063, 0.9002, 0.4333], ["O", 0.4291, 0.2425, 0.8695], ["O", 0.0051, 0.7127, 0.8624], ["O", 0.5066, 0.5284, 0.5293], ["Zr", 0.3613, 0.7884, 0.9227], ["O", 0.0786, 0.5129, 0.856], ["O", 0.8832, 0.9037, 0.9876], ["O", 0.7959, 0.2861, 0.8218], ["O", 0.037, 0.2798, 0.5247], ["O", 0.8603, 0.1162, 0.6716], ["O", 0.4819, 0.8106, 0.8823], ["O", 0.3911, 0.3158, 0.5356], ["O", 0.8, 0.9071, 0.7891], ["Zr", 0.3058, 0.1275, 0.8568], ["Zr", 0.7007, 0.5458, 0.7916], ["O", 0.9862, 0.7593, 0.4907], ["Zr", 0.0841, 0.627, 0.9147], ["O", 0.23, 0.376, 0.667], ["O", 0.6179, 0.6332, 0.4513], ["Si", 0.7406, 0.0191, 0.9058], ["O", 0.8278, 0.908, 0.6088], ["O", 0.2628, 0.8145, 0.4609], ["O", 0.8621, 0.6151, 0.6272], ["Zr", 0.1459, 0.8228, 0.8363], ["O", 0.8495, 0.2183, 0.7463], ["O", 0.4082, 0.777, 0.6605], ["O", 0.6221, 0.724, 0.5664], ["O", 0.8469, 0.9198, 0.9079], ["O", 0.9155, 0.3994, 0.4551], ["Si", 0.9244, 0.1365, 0.7137], ["O", 0.6171, 0.6472, 0.9817], ["O", 0.8147, 0.4097, 0.6607], ["O", 0.5799, 0.3358, 0.4947], ["O", 0.9124, 0.1449, 0.5723], ["O", 0.2037, 0.1335, 0.8079], ["Si", 0.5619, 0.2609, 0.6146], ["O", 0.4677, 0.4411, 0.9064], ["Si", 0.9412, 0.9023, 0.9435], ["O", 0.8628, 0.5547, 0.8213], ["O", 0.4153, 0.8403, 0.9816], ["O", 0.7598, 0.4291, 0.959], ["Si", 0.5325, 0.9126, 0.8519], ["O", 0.2237, 0.3201, 0.7608], ["Zr", 0.8168, 0.0813, 0.616], ["O", 0.4249, 0.0038, 0.8465], ["O", 0.6257, 0.7989, 0.6391], ["Si", 0.2157, 0.4612, 0.8576], ["O", 0.5764, 0.1342, 0.5306], ["Si", 0.978, 0.6784, 0.5312], ["O", 0.1439, 0.7259, 0.7153], ["O", 0.2751, 0.5439, 0.5156], ["Si", 0.2623, 0.4932, 0.4687], ["O", 0.5811, 0.8564, 0.8101], ["O", 0.3462, 0.417, 0.9752], ["Si", 0.8825, 0.4085, 0.9361], ["Si", 0.8906, 0.8624, 0.4793], ["O", 0.2581, 0.9403, 0.9454], ["O", 0.0782, 0.9655, 0.5668], ["Si", 0.8932, 0.225, 0.7928], ["O", 0.5168, 0.2454, 0.9443], ["Si", 0.1298, 0.6181, 0.7476], ["O", 0.0393, 0.0072, 0.9387], ["O", 0.4408, 0.19, 0.6039], ["O", 0.2608, 0.8599, 0.5383], ["O", 0.0299, 0.4499, 0.643], ["Si", 0.6811, 0.8421, 0.7744], ["O", 0.7118, 0.7031, 0.767], ["O", 0.8785, 0.4167, 0.5831], ["Si", 0.6348, 0.2015, 0.4926], ["O", 0.6669, 0.1642, 0.6138], ["O", 0.3772, 0.6254, 0.9431], ["O", 0.6935, 0.0389, 0.9512], ["O", 0.1935, 0.4061, 0.5878], ["Zr", 0.2097, 0.3184, 0.5378], ["Si", 0.7739, 0.2712, 0.87], ["O", 0.5591, 0.329, 0.6571], ["O", 0.0749, 0.7288, 0.5626], ["Si", 0.1671, 0.0201, 0.9178]]}, "structure_after_r2scan": {"lattice_angstrom": [[11.336, 0.0, 0.0], [0.0, 11.336, 0.0], [0.0, 0.0, 33.271]], "sites_fractional": [["Ga", 0.0192, 0.012, 0.4194], ["Ga", 0.1928, 0.2284, 0.4317], ["Ga", 0.0126, 0.495, 0.4225], ["Ga", 0.2333, 0.7212, 0.4194], ["Ga", 0.4931, 0.0135, 0.4374], ["Ga", 0.8119, 0.2849, 0.4327], ["Ga", 0.5247, 0.5256, 0.4221], ["Ga", 0.7268, 0.74, 0.4239], ["As", 0.126, 0.3685, 0.3791], ["As", 0.3624, 0.1292, 0.3923], ["As", 0.1308, 0.8704, 0.3795], ["As", 0.3862, 0.631, 0.3784], ["As", 0.6426, 0.374, 0.3896], ["As", 0.8805, 0.1362, 0.3837], ["As", 0.6133, 0.8853, 0.3877], ["As", 0.8784, 0.6297, 0.3857], ["Ga", 0.9984, 0.2499, 0.3381], ["Ga", 0.2573, 0.0028, 0.342], ["Ga", 0.9982, 0.7517, 0.3402], ["Ga", 0.2558, 0.5008, 0.34], ["Ga", 0.5019, 0.2507, 0.3464], ["Ga", 0.7493, 0.0039, 0.3438], ["Ga", 0.5056, 0.7608, 0.3394], ["Ga", 0.753, 0.4994, 0.3426], ["As", 0.125, 0.125, 0.2981], ["As", 0.375, 0.375, 0.2981], ["As", 0.125, 0.625, 0.2981], ["As", 0.375, 0.875, 0.2981], ["As", 0.625, 0.125, 0.2981], ["As", 0.875, 0.375, 0.2981], ["As", 0.625, 0.625, 0.2981], ["As", 0.875, 0.875, 0.2981], ["Ga", 0.0, 0.0, 0.2556], ["Ga", 0.25, 0.25, 0.2556], ["Ga", 0.0, 0.5, 0.2556], ["Ga", 0.25, 0.75, 0.2556], ["Ga", 0.5, 0.0, 0.2556], ["Ga", 0.75, 0.25, 0.2556], ["Ga", 0.5, 0.5, 0.2556], ["Ga", 0.75, 0.75, 0.2556], ["As", 0.125, 0.375, 0.213], ["As", 0.375, 0.125, 0.213], ["As", 0.125, 0.875, 0.213], ["As", 0.375, 0.625, 0.213], ["As", 0.625, 0.375, 0.213], ["As", 0.875, 0.125, 0.213], ["As", 0.625, 0.875, 0.213], ["As", 0.875, 0.625, 0.213], ["Ga", 0.0, 0.25, 0.1704], ["Ga", 0.25, 0.0, 0.1704], ["Ga", 0.0, 0.75, 0.1704], ["Ga", 0.25, 0.5, 0.1704], ["Ga", 0.5, 0.25, 0.1704], ["Ga", 0.75, 0.0, 0.1704], ["Ga", 0.5, 0.75, 0.1704], ["Ga", 0.75, 0.5, 0.1704], ["As", 0.125, 0.125, 0.1278], ["As", 0.375, 0.375, 0.1278], ["As", 0.125, 0.625, 0.1278], ["As", 0.375, 0.875, 0.1278], ["As", 0.625, 0.125, 0.1278], ["As", 0.875, 0.375, 0.1278], ["As", 0.625, 0.625, 0.1278], ["As", 0.875, 0.875, 0.1278], ["Ga", 0.0017, 0.9988, 0.0835], ["Ga", 0.2545, 0.2415, 0.0842], ["Ga", 0.9956, 0.5023, 0.0853], ["Ga", 0.2495, 0.7506, 0.0864], ["Ga", 0.5003, 0.0043, 0.0838], ["Ga", 0.7422, 0.255, 0.0841], ["Ga", 0.4996, 0.4967, 0.0864], ["Ga", 0.7572, 0.7473, 0.0844], ["As", 0.1273, 0.3751, 0.0451], ["As", 0.3748, 0.1205, 0.034], ["As", 0.1338, 0.8686, 0.0393], ["As", 0.3756, 0.6243, 0.0467], ["As", 0.6108, 0.3773, 0.0393], ["As", 0.8647, 0.1229, 0.0424], ["As", 0.6299, 0.8762, 0.0451], ["As", 0.874, 0.6182, 0.0381], ["Ga", 0.9849, 0.2627, 0.0086], ["Ga", 0.3017, 0.9387, 0.9973], ["Ga", 0.0301, 0.7185, 0.9993], ["Ga", 0.2423, 0.5126, 0.0052], ["Ga", 0.4651, 0.2822, 0.9921], ["Ga", 0.7523, 0.9855, 0.9985], ["Ga", 0.5189, 0.7331, 0.0068], ["Ga", 0.7117, 0.5235, 0.9963], ["O", 0.1013, 0.1106, 0.4553], ["Zr", 0.0419, 0.08, 0.532], ["Si", 0.9781, 0.5932, 0.8268], ["O", 0.0134, 0.5003, 0.7259], ["Si", 0.3472, 0.8384, 0.4982], ["O", 0.7597, 0.4889, 0.5115], ["O", 0.2852, 0.7552, 0.8016], ["O", 0.0383, 0.216, 0.7059], ["Zr", 0.3583, 0.6097, 0.779], ["O", 0.4339, 0.7214, 0.504], ["O", 0.9531, 0.5173, 0.9296], ["O", 0.6088, 0.8694, 0.7289], ["O", 0.186, 0.9454, 0.8687], ["O", 0.0069, 0.2621, 0.7979], ["Si", 0.3533, 0.4769, 0.9282], ["O", 0.2239, 0.534, 0.7454], ["O", 0.6379, 0.307, 0.879], ["O", 0.6929, 0.4135, 0.7455], ["Zr", 0.1265, 0.3628, 0.7153], ["O", 0.0121, 0.5306, 0.5173], ["O", 0.7696, 0.7861, 0.4777], ["O", 0.5182, 0.5516, 0.7959], ["Zr", 0.4243, 0.0861, 0.5501], ["O", 0.1928, 0.3046, 0.8436], ["O", 0.6097, 0.5691, 0.682], ["O", 0.3973, 0.6845, 0.7222], ["O", 0.004, 0.7639, 0.9429], ["O", 0.0554, 0.6415, 0.7882], ["Si", 0.9256, 0.9535, 0.7783], ["O", 0.2092, 0.8124, 0.6193], ["Si", 0.1868, 0.4439, 0.633], ["O", 0.2159, 0.7214, 0.8885], ["O", 0.5907, 0.3484, 0.5732], ["O", 0.035, 0.8845, 0.7974], ["O", 0.6094, 0.1211, 0.4482], ["O", 0.6309, 0.9682, 0.8749], ["O", 0.9605, 0.3003, 0.9583], ["Si", 0.1667, 0.8326, 0.5735], ["Zr", 0.6909, 0.6399, 0.511], ["Zr", 0.4944, 0.7828, 0.5988], ["O", 0.9253, 0.967, 0.5061], ["O", 0.7848, 0.227, 0.4858], ["Si", 0.9088, 0.4685, 0.6254], ["O", 0.3964, 0.4733, 0.4499], ["Zr", 0.6734, 0.4131, 0.6857], ["O", 0.3939, 0.6466, 0.5773], ["O", 0.2408, 0.5733, 0.6431], ["Zr", 0.7819, 0.7383, 0.6026], ["O", 0.1699, 0.5691, 0.4427], ["O", 0.424, 0.9583, 0.4877], ["O", 0.4735, 0.9382, 0.5761], ["O", 0.8617, 0.3458, 0.8896], ["O", 0.9613, 0.0071, 0.7346], ["Si", 0.4002, 0.6056, 0.5318], ["O", 0.2885, 0.5159, 0.827], ["Zr", 0.2552, 0.7215, 0.6697], ["Zr", 0.5522, 0.7312, 0.6951], ["O", 0.2139, 0.3517, 0.4726], ["O", 0.8559, 0.6886, 0.5451], ["O", 0.2279, 0.1255, 0.9086], ["O", 0.8909, 0.0636, 0.8075], ["O", 0.2392, 0.1354, 0.5399], ["O", 0.7885, 0.1279, 0.888], ["Si", 0.5088, 0.291, 0.898], ["Si", 0.1483, 0.2428, 0.8006], ["O", 0.1438, 0.6122, 0.9748], ["O", 0.2244, 0.469, 0.9031], ["Zr", 0.9056, 0.3888, 0.5219], ["Si", 0.5247, 0.373, 0.5308], ["O", 0.911, 0.8959, 0.4324], ["O", 0.43, 0.22, 0.8664], ["O", 0.0009, 0.7016, 0.8591], ["O", 0.5167, 0.5194, 0.5252], ["Zr", 0.3601, 0.7742, 0.9193], ["O", 0.0646, 0.4983, 0.8524], ["O", 0.8856, 0.9004, 0.9854], ["O", 0.7839, 0.2644, 0.8213], ["O", 0.0475, 0.2694, 0.5239], ["O", 0.8621, 0.106, 0.6711], ["O", 0.4818, 0.7942, 0.8788], ["O", 0.3981, 0.3083, 0.531], ["O", 0.8091, 0.8718, 0.7749], ["Zr", 0.3078, 0.1043, 0.8532], ["Zr", 0.6868, 0.5307, 0.7864], ["O", 0.9955, 0.7477, 0.4875], ["Zr", 0.0799, 0.6183, 0.9123], ["O", 0.2336, 0.36, 0.6688], ["O", 0.6259, 0.6284, 0.4501], ["Si", 0.7325, 0.007, 0.9056], ["O", 0.8348, 0.8996, 0.6062], ["O", 0.2579, 0.8118, 0.4627], ["O", 0.8743, 0.608, 0.6263], ["Zr", 0.1476, 0.802, 0.8319], ["O", 0.8406, 0.1997, 0.7458], ["O", 0.4215, 0.7829, 0.6547], ["O", 0.6361, 0.7149, 0.5635], ["O", 0.8358, 0.9049, 0.9064], ["O", 0.923, 0.3922, 0.453], ["Si", 0.9266, 0.1317, 0.7128], ["O", 0.618, 0.6407, 0.9791], ["O", 0.8235, 0.4014, 0.657], ["O", 0.587, 0.3268, 0.4901], ["O", 0.9323, 0.1344, 0.5734], ["O", 0.1976, 0.1118, 0.8067], ["Si", 0.5716, 0.2477, 0.6091], ["O", 0.455, 0.4246, 0.9009], ["Si", 0.9362, 0.8923, 0.9404], ["O", 0.8472, 0.5526, 0.8179], ["O", 0.4165, 0.8315, 0.9775], ["O", 0.7581, 0.4225, 0.9572], ["Si", 0.5346, 0.8961, 0.8489], ["O", 0.2103, 0.3052, 0.7634], ["Zr", 0.8281, 0.0719, 0.6144], ["O", 0.4247, 0.9812, 0.8388], ["O", 0.6374, 0.7719, 0.6384], ["Si", 0.2005, 0.444, 0.8535], ["O", 0.583, 0.1248, 0.526], ["Si", 0.9918, 0.668, 0.5285], ["O", 0.1241, 0.7156, 0.7121], ["O", 0.2834, 0.5357, 0.514], ["Si", 0.2674, 0.4858, 0.4673], ["O", 0.5986, 0.8404, 0.8095], ["O", 0.3391, 0.4082, 0.9719], ["Si", 0.8799, 0.396, 0.9346], ["Si", 0.9013, 0.854, 0.4783], ["O", 0.2487, 0.9178, 0.9433], ["O", 0.0941, 0.9525, 0.5686], ["Si", 0.8787, 0.1989, 0.7928], ["O", 0.5085, 0.2359, 0.9428], ["Si", 0.0982, 0.6048, 0.7414], ["O", 0.034, 0.9946, 0.9311], ["O", 0.4502, 0.1779, 0.5989], ["O", 0.2772, 0.8508, 0.5408], ["O", 0.0443, 0.4497, 0.6406], ["Si", 0.6769, 0.8239, 0.7685], ["O", 0.6888, 0.6831, 0.757], ["O", 0.8936, 0.4122, 0.5808], ["Si", 0.6425, 0.1929, 0.4886], ["O", 0.6791, 0.1541, 0.6071], ["O", 0.3758, 0.612, 0.9393], ["O", 0.6861, 0.0259, 0.951], ["O", 0.213, 0.3959, 0.5885], ["Zr", 0.2187, 0.3111, 0.5373], ["Si", 0.7673, 0.2576, 0.87], ["O", 0.5697, 0.3115, 0.6524], ["O", 0.0893, 0.7171, 0.5598], ["Si", 0.1663, 0.0001, 0.9138]]}, "definitions": "The barrier for holes is the channel's valence edge less the insulator's, and that for electrons is the insulator's conduction edge less the channel's. By our own rule, the glass's valence edge passes over one filled level for every 20 anions, which in oxides usually puts it 0.2 to 0.7 eV under the highest, and with nitrogen can put it further. Its conduction edge passes over up to as many empty levels that are spread over fewer than ten atoms.", "run_times": ["r²SCAN and HSE06 on the channel's crystal in our DFT code (8 atoms): 46 s on 16 vCPUs (Intel Xeon).", "melt, quench and vibrations of the glass with PET-MAD, 6 runs (105 atoms): 914 to 1,838 s each on 4 vCPUs (AMD EPYC, Intel Xeon).", "r²SCAN relaxation of the glass in our DFT code, 6 runs (105 atoms): 167 to 313 s each on 16 vCPUs (AMD EPYC).", "levels of the glass in our DFT code, once with HSE06 and twice with dielectric-dependent PBE0, 6 runs (105 atoms): 193 to 270 s each on 16 vCPUs (AMD EPYC).", "melt and quench of the insulator on the channel with PET-MAD, 10 runs (235 atoms): 821 to 1,258 s each on 16 vCPUs (AMD EPYC).", "r²SCAN relaxation of the stack in our DFT code, 10 runs (235 atoms): 200 to 615 s each on 16 vCPUs (AMD EPYC, Intel Xeon)."]}